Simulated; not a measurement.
{"formula": "DyOF", "space_group": "R-3m", "property": "Seebeck coefficient against doping and temperature", "of": {"carriers": "electrons"}, "method": {"name": "Boltzmann equation at a constant relaxation time, on HSE06's bands without spin–orbit coupling, as our own script fitted them to its levels and r²SCAN's", "program": "Our DFT code and BoltzTraP2 26.3.1", "known_error": "In our only tests with gaps over 1 eV in r²SCAN, on three oxides and TiCoSb, whose gaps reach 2.2 eV, it fell short of all 14 measured coefficients, typically by a third. Those tests were with spin–orbit coupling."}, "notes": ["BoltzTraP2 interpolated the bands from 113 k-points that symmetry leaves distinct, and misses further points near the edges by about 1 meV.", "Each mass is that of one parabolic band with as many electrons and the same conductivity or Seebeck coefficient.", "While one sign of carrier conducts, the coefficient depends on how the relaxation time changes with energy, and not on its length. The second set of values has scattering in proportion to the density of states, which in doped crystals missed measurements by more, nearly always falling short, and sometimes had the wrong sign.", "The highest power factor is sought among the dopings of 10¹⁷ to 10²¹ per cm³ that give the coefficient the carriers' own sign, and leave the Fermi level within 0.5 eV of the gap.", "Doping only moves the Fermi level in the static crystal's bands, which is crude at 10²¹ per cm³. Phonon drag and polarons are left out, and whether the crystal can be so doped or so heated isn't calculated.", "The remaining notes are on the crystal's structure and ground state.", "Dy is calculated as trivalent, with its 4f electrons held in the core, so their moment and levels are left out. Its PAW file is pslibrary's, regenerated with an added f projector that was set by agreement with VASP.", "The gap in r²SCAN is usually too narrow, but the 4f levels that are left out, above all Pr's and Tb's, can really lie inside a wide gap, and make the real one narrower still."], "caution": "Some of these results are doubtful; see the notes after them.", "structure": {"cell": {"a": 3.789, "c": 18.845}, "sites": [["Dy", "6c", 0, 0, 0.2417], ["O", "6c", 0, 0, 0.1213], ["F", "6c", 0, 0, 0.3696]], "relaxed_in": "r²SCAN", "starting_structure": "a calculated one from the Materials Project"}, "values": {"net_doping_per_cm3": [1e+18, 1e+19, 1e+20, 1e+21], "seebeck_coefficient_microvolt_per_K": {"300 K": [-658, -460, -262, -76], "600 K": [-718, -519, -321, -126], "900 K": [-752, -554, -355, -159]}, "seebeck_coefficient_with_scattering_by_density_of_states_microvolt_per_K": {"300 K": [-652, -454, -256, -71], "600 K": [-709, -511, -312, -116], "900 K": [-739, -540, -342, -143]}, "seebeck_coefficient_by_axis_microvolt_per_K": {"a": {"300 K": [-658, -460, -262, -76], "600 K": [-717, -519, -321, -126], "900 K": [-751, -553, -355, -158]}, "c": {"300 K": [-670, -472, -275, -96], "600 K": [-755, -558, -360, -177], "900 K": [-836, -639, -442, -258]}}, "conductivity_over_relaxation_time_1e18_per_ohm_m_s": {"300 K": [0.022, 0.22, 2.2, 21], "600 K": [0.021, 0.21, 2.1, 20], "900 K": [0.02, 0.2, 2.0, 19]}, "conductivity_over_relaxation_time_by_axis_1e18_per_ohm_m_s": {"a": {"300 K": [0.033, 0.33, 3.3, 32], "600 K": [0.032, 0.32, 3.2, 30], "900 K": [0.03, 0.3, 3.0, 29]}, "c": {"300 K": [0.00027, 0.0027, 0.027, 0.3], "600 K": [0.0003, 0.003, 0.031, 0.35], "900 K": [0.00038, 0.0038, 0.039, 0.45]}}, "fermi_level_above_the_conduction_band_bottom_eV": {"300 K": [-0.15, -0.09, -0.02, 0.09], "600 K": [-0.33, -0.21, -0.09, 0.08], "900 K": [-0.53, -0.35, -0.17, 0.05]}, "conductivity_mass_in_electron_masses": {"300 K": [1.3, 1.3, 1.3, 1.3], "600 K": [1.3, 1.3, 1.3, 1.4], "900 K": [1.4, 1.4, 1.4, 1.5]}, "seebeck_mass_in_electron_masses": {"300 K": [3.6, 3.6, 3.5, 2.6], "600 K": [2.8, 2.8, 2.8, 2.4], "900 K": [2.5, 2.5, 2.4, 2.2]}, "highest_power_factor_over_relaxation_time_1e10_W_per_m_K2_s": {"300 K": 19, "600 K": 35, "900 K": 49}, "doping_at_that_power_factor_per_cm3": {"300 K": 3e+20, "600 K": 6e+20, "900 K": 8e+20}, "seebeck_coefficient_at_that_power_factor_microvolt_per_K": {"300 K": -170, "600 K": -170, "900 K": -175}, "gap_of_these_bands_eV": 6.66}, "ground_state": {"method": "r²SCAN", "program": "our DFT code", "energy_above_hull_meV_per_atom": 0, "magnetic_order_without_4f_moments": "none"}, "notes_on_the_results": {"notes": ["The bands are r²SCAN's, corrected by a fit to HSE06's own levels at 58 k-points. Near the edges the fit misses a point that is left out of it by about 1 meV, on average.", "The bands have a gap of 6.66 eV, against a gap of 5.55 eV in r²SCAN. The 4f electrons of Dy are held in the core. That leaves out their moments, which would scatter the carriers, and their levels, which may lie in the gap and trap them.", "Within 0.3 eV of their bottom, the conduction bands have minima at a point near k = (0.33, 0.34, 0.13) (2 valleys). Here k is in the reciprocal axes of the conventional cell. Valleys with a barrier of under 15 meV between them count as one.", "These bands leave out spin–orbit coupling, which our DFT code can't give with the PAW files that we made to hold 4f in the core. It would change the coefficient wherever it splits or moves a band's edge. In VASP's r²SCAN, the bands have a gap of 5.53 eV with it, and a gap of 5.55 eV without.", "The values without an axis are for grains of all orientations side by side. It can conduct under 5% as well along c as it does at best, so the coefficient there is of little use."]}, "run_times": {"this_property": ["Our DFT code, r²SCAN single point with band energies, 3 runs (6 atoms, 108 k-points): from 4 s (bands at 10 k-points) to 7 s (bands at 79 k-points) on 4 vCPUs (AMD EPYC), summing to 18 s.", "Gaussian-process model of a hybrid's correction to the bands, 3 runs: 1 s each on 4 vCPUs (Intel Xeon), summing to 3 s.", "Our DFT code, HSE06 single point with band energies, 2 runs (6 atoms, 64 k-points, light settings): 64 s (bands at 20 k-points) and 1.7 min (bands at 28 k-points) on 16 vCPUs (AMD EPYC).", "BoltzTraP2, band interpolation and Boltzmann transport (6 atoms, 4 bands, 113 irreducible k-points): 5 s on 4 vCPUs (Intel Xeon).", "BoltzTraP2, band interpolation and search for valleys (6 atoms, 4 bands, 113 irreducible k-points): 2 s on 4 vCPUs (Intel Xeon).", "Together these used 46 vCPU-minutes."]}}